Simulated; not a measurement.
{"formula": "Sr2Ca8Mg", "space_group": "P4/mmm", "property": "orbital make-up of the electronic states", "method": {"name": "r²SCAN, with Löwdin's projections of the states", "program": "our DFT code", "known_error": "In our tests on 61 crystals, our DFT code and VASP agreed within 0.05 eV on a centre and 1 point on a share nine times in ten, but another choice of orbitals often changes a share by 10 to 60% of itself, and typically moves a centre by 0.1 eV, or by 0.3 for an early metal's d and 0.7 for a metal's p."}, "notes": ["Our DFT code projects the states on free atoms' orbitals, made orthogonal by Löwdin's method, and our own script averages over energy, so counts and shares are approximate.", "Densities of states are of both spins, and are converged to about 5%, except beside narrow peaks and in dips. Those at the Fermi level are averaged over about 0.1 eV, so beside a steep edge they take in its tail.", "The rest of the states lies in shells that aren't named, such as most elements' outer s, or in no orbital, as between the atoms. Most metals' empty p shells aren't projected on, so their neighbours' counts and shares take in part of that weight.", "The empty d shells of Sr and Ca are projected on for the shares, and not for the counts.", "The d shells of Sr and Ca are wide enough to take in part of the neighbours' states, so their weight at the Fermi level can be too high."], "caution": "The crystal's structure or ground state is in some doubt; see the notes after the results.", "values": {"states_at_the_fermi_level_per_eV_per_atom": 1.2, "mean_states_per_eV_per_atom_in_ranges_from_the_fermi_level": {"−1.5 to 0 eV": 0.76, "−0.3 to 0 eV": 1.03, "0 to 0.3 eV": 1.28, "0 to 1.5 eV": 1.51}, "shares_at_the_fermi_level_percent": {"Ca 3d": 48, "Sr 4d": 18, "the rest": 34}, "states_at_the_fermi_level_per_eV_per_atom_of_its_element": {"Sr 4d": 1.17, "Ca 3d": 0.8}}, "structure": {"cell": {"a": 5.714, "c": 15.16}, "sites": [["Sr", "2g", 0, 0, 0.3097], ["Ca", "2e", 0, 0.5, 0.5], ["Ca", "2h", 0.5, 0.5, 0.3163], ["Ca", "4i", 0, 0.5, 0.1245], ["Mg", "1a", 0, 0, 0]], "relaxed_in": "r²SCAN", "starting_structure": "a calculated one from the Alexandria database"}, "ground_state": {"method": "r²SCAN", "program": "our DFT code", "energy_above_hull_meV_per_atom": 83, "magnetic_order": "ferromagnetic", "kind_of_order_is_decided_in_this_method": false}, "notes_on_the_results": {"notes": ["This analysis names no shell of its elements.", "Within 1.5 eV of the Fermi level the density of states, per eV and atom and averaged over about 0.1 eV, is highest (1.90) at +0.75 eV. Within 1.5 eV of the Fermi level it is lowest (0.54) at the lower end of that range.", "The remaining notes are on the crystal's structure and ground state.", "The magnetic order is undecided, since a rougher run with opposed spins, which are slight within the atomic spheres, ended near or below parallel spins and wasn't followed up. DFT often gives a metal weak moments that the real one lacks, so this one's may not be real."]}, "run_times": {"this_property": ["Our DFT code, r²SCAN single point with density of states, 3 runs (11 atoms, 720-point k-mesh for the density of states, spin-polarised): from 5.2 min to 8.1 min (both of those: 400 k-points) on 16 vCPUs (Intel Xeon), summing to 20 min."]}}